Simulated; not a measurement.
{"formula": "MgGa2Te4", "space_group": "R-3m", "property": "spin–orbit splittings at the band edges", "method": {"name": "r²SCAN with spin–orbit coupling", "program": "dft", "known_error": "In our tests on 11 semiconductors with no atom heavier than tellurium, r²SCAN's split-off energies were typically 5% under the measured ones (in Carrier and Wei, arXiv:cond-mat/0403409), while its gaps are usually too narrow, and its spin splittings have had only one test against measurement (Sakano et al., arXiv:1205.3005)."}, "notes": ["The bands, and so the gap, were made self-consistent with spin–orbit coupling, with no atom moved.", "The crystal has an inversion, which with time reversal keeps every level twofold, so no band's spins are split.", "The ground state's gap with the coupling is from another run, whose band edges were sought in another way.", "The remaining notes are on the crystal's structure and ground state.", "With spin–orbit coupling a gap in r²SCAN+rVV10 is usually too narrow, so it needn't be nearer the real one than the gap without."], "caution": "Some of these results are doubtful; see the notes after them.", "structure": {"cell": {"a": 4.217, "c": 41.854}, "sites": [["Mg", "3a", 0, 0, 0], ["Ga", "6c", 0, 0, 0.2365], ["Te", "6c", 0, 0, 0.1251], ["Te", "6c", 0, 0, 0.2969]], "relaxed_in": "r²SCAN+rVV10", "starting_structure": "a guess, made by putting other elements into a known structure and scaling its cell"}, "values": {"r²SCAN_gap_without_the_coupling_eV": 0.29, "r²SCAN_gap_with_the_coupling_eV": 0.06, "valence_top_at": "Γ", "conduction_bottom_at": "Γ", "valence_spin_splitting_meV": 0, "valence_spin_splitting_coefficient_α_eV_Å": 0, "conduction_spin_splitting_meV": 0, "conduction_spin_splitting_coefficient_α_eV_Å": 0}, "ground_state": {"method": "r²SCAN+rVV10", "program": "dft", "energy_above_hull_meV_per_atom": 27, "magnetic_order": "none"}, "notes_on_the_results": {"notes": ["In so narrow a gap the coupling may have inverted the bands, which this calculation doesn't check.", "Without the coupling, neither edge is a threefold level that lies clear of the other bands, so no split-off energy is given.", "The remaining notes are on the crystal's structure and ground state.", "The crystal lies 27 meV per atom above another structure of this formula, one built by analogy with a form of ZnGa₂Te₄, in space group I-4.", "In r²SCAN+rVV10, a gap as narrow as this crystal's is often half the real one, or less."]}, "run_times": {"this_property": ["r²SCAN single point, 2 runs (7 atoms): 5 s (49 k-points) and 8 s (196 k-points) on 4 vCPUs (AMD EPYC).", "r²SCAN single point with band energies, 2 runs (7 atoms, 121 k-points): 8 s (bands at 14 k-points) and 15 s (bands at 89 k-points) on 4 vCPUs (AMD EPYC).", "r²SCAN+SOC single point with band energies (7 atoms, 100 k-points, with a search for the band edges over many further k-points): 12 s on 16 vCPUs (AMD EPYC).", "Together these used 5.6 vCPU-minutes."]}}